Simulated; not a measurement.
{"formula": "Ca3HfZr2N6", "space_group": "C2/m", "property": "relaxed structure and formation energy", "method": {"name": "r²SCAN", "program": "dft", "known_error": "On compounds other than oxides and halides in our tests, it missed measured formation enthalpies by 0.06 eV per atom and volumes by 1.6% on average. Its competing phases and elements may have used one too. Put on one zero, their energies agreed within 0.13 meV per atom in nine of ten, but about one magnetic run in fifty ended in another state."}, "notes": ["A learned potential took the relaxation's first steps, and DFT finished it. No distortion of lower symmetry was looked for, except any that an order of spins or orbitals brings, so the crystal may be unstable against one.", "The values with spin–orbit coupling rest on a further run, with no atom moved. All the others leave it out.", "The hull is built from a list of measured and predicted phases of these elements, in the same method. Most of those were relaxed by a learned potential and then loosely by DFT, which in a few left the potential's cell as it was.", "In our tests the cohesive energies of 22 transition metals missed by 0.4 eV per atom on average, and a compound carries its elements' errors in proportion.", "A label such as Ca1 counts that element's sites, in the structure's order.", "The formation energy is relative to fcc Ca, hcp Hf, ω-Zr (lower in r²SCAN than its usual form) and N₂ molecules.", "Our list of phases has no other structure of this formula, so none was compared."], "structure": {"cell": {"a": 14.691, "b": 3.3, "c": 6.767, "beta": 105.31}, "sites": [["Ca", "2a", 0, 0, 0], ["Ca", "4i", 0.3335, 0, 0.6664], ["Hf", "2c", 0, 0, 0.5], ["Zr", "4i", 0.3337, 0, 0.1672], ["N", "4i", 0.1578, 0, 0.6016], ["N", "4i", 0.1744, 0, 0.0638], ["N", "4i", 0.4927, 0, 0.2718]], "relaxed_in": "r²SCAN", "before_relaxation": {"source": "a calculated one from the Alexandria database", "space_group": "C2/m", "cell": {"a": 14.77, "b": 3.318, "c": 6.803, "beta": 105.32}, "sites": [["Ca", "2a", 0, 0, 0], ["Ca", "4i", 0.3335, 0, 0.6662], ["Hf", "2c", 0, 0, 0.5], ["Zr", "4i", 0.3338, 0, 0.1674], ["N", "4i", 0.1576, 0, 0.6005], ["N", "4i", 0.174, 0, 0.0648], ["N", "4i", 0.493, 0, 0.2727]]}}, "values": {"formation_energy_eV_per_atom": -1.783, "energy_above_hull_meV_per_atom": 1, "cohesive_energy_eV_per_atom": 6.18, "band_gap_eV": 0.83, "gap_is_direct": false, "least_direct_gap_eV": 1.14, "density_g_per_cm3": 5.93, "volume_Å3_per_atom": 13.18, "magnetic_order": "none", "formation_energy_with_spin_orbit_eV_per_atom": -1.783, "band_gap_with_spin_orbit_eV": 0.81, "least_direct_gap_with_spin_orbit_eV": 1.14, "dimensions_of_bonding": 3, "is_polar": false, "nearest_neighbours_Å": {"Hf–N": 2.24, "Zr–N": 2.25, "Ca–N": 2.48}, "neighbours": {"Ca1 and Ca2": "6 N at 2.48 to 2.50 Å [CaN₆ octahedron, angles 83 to 97°]", "Hf": "6 N at 2.24 Å, 4 Zr at 3.30 Å and 2 Hf at 3.30 Å [HfN₆ octahedron, angles 85 to 95°]", "Zr": "6 N (4 at 2.25 and 2 at 2.26 Å), 2 Hf at 3.30 Å and 4 Zr (2 at 3.30 and 2 at 3.31 Å) [ZrN₆ octahedron, angles 85 to 94°]", "N1": "1 Hf at 2.24 Å, 2 Zr at 2.25 Å and 3 Ca (2 at 2.48 and 1 at 2.50 Å)", "N2": "3 Zr (2 at 2.25 and 1 at 2.26 Å) and 3 Ca (1 at 2.48 and 2 at 2.49 Å)", "N3": "2 Hf at 2.24 Å, 1 Zr at 2.26 Å and 3 Ca (1 at 2.48 and 2 at 2.49 Å)"}, "shortest_distances_of_other_pairs_Å": {"Ca–Ca": 3.3, "Ca–Zr": 3.38, "Ca–Hf": 3.38}, "lowest_mixture_of_other_formulas": [{"formula": "CaZrN2", "space_group": "R-3m", "share_of_atoms": 0.667, "formation_energy_eV_per_atom": -1.767, "structure_is_from": "the Materials Project"}, {"formula": "CaHfN2", "space_group": "R-3m", "share_of_atoms": 0.333, "formation_energy_eV_per_atom": -1.818, "structure_is_from": "the Materials Project"}], "energy_above_that_mixture_meV_per_atom": 1}, "notes_on_the_results": {"notes": ["Through its 6 N, Ca1 shares edges with 6 Ca, 2 Hf and 4 Zr, and corners with 4 Hf and 2 Zr. Through its 6 N, Ca2 shares edges with 6 Ca, 2 Hf and 4 Zr, and corners with 1 Hf and 5 Zr. Through its 6 N, Hf shares edges with 6 Ca, 2 Hf and 4 Zr, and corners with 6 Ca. Through its 6 N, Zr shares edges with 6 Ca, 2 Hf and 4 Zr, and corners with 6 Ca.", "The relaxed crystal is itself among the listed phases, one from Alexandria.", "No moments survive from a start with parallel spins.", "The band gap is indirect, from Γ to the zone-boundary point k = (1, 0, 0). The least direct gap lies at a point near k = (0.39, 0, −0.01). Here k is in the reciprocal axes of the conventional cell.", "At its size, the gap in r²SCAN is typically 20 to 40% too narrow, by our tests, and can be under half the real one."]}, "run_times": {"relaxation_and_ground_state": ["The learned potential PET-MAD, first guess at the structure, which DFT may not use (12 atoms): 13 s on 4 vCPUs (Intel Xeon).", "r²SCAN single point, 4 runs (12 atoms): from 11 s (80 k-points) to 24 s (288 k-points) on 4 vCPUs (AMD EPYC), summing to 76 s.", "r²SCAN relaxation (12 atoms, 135 k-points, 6 steps): 12 s on 16 vCPUs (AMD EPYC).", "r²SCAN single point with band energies (12 atoms, 160 k-points, bands at 225 k-points): 18 s on 16 vCPUs (AMD EPYC).", "r²SCAN single point with band energies (12 atoms, 160 k-points, bands at 43 k-points): 16 s on 4 vCPUs (AMD EPYC).", "r²SCAN+SOC single point with band energies (12 atoms, 80 k-points, bands at 12 k-points): 11 s on 16 vCPUs (AMD EPYC).", "Together these used 18 vCPU-minutes."]}}